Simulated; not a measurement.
{"site": "a vacancy of O", "place": "0.9 Å into the Si from interface 1, Si(001) under SiO₂", "stack": "SiO₂ on Si(001) (model 3)", "model": "The clean cell has 208 atoms and is 10.9 × 10.9 Å in the plane. It repeats 18 Å of Si and 12 Å of amorphous SiO₂, with no vacuum. In the plane the Si has r²SCAN's lattice constant (a = 5.444 Å). The film is one small, fully bonded network of about 2.2 g/cm³, which stands in for the glass. The channel's atoms with one, two and three bonds to O number 2, 5 and 2 at interface 1, and 2, 5 and 0 at interface 2. The cell is one of 48 networks that were annealed by switching bonds under a model of springs, with six H atoms on chosen sorts of site. The learned potential PET-MAD relaxed the lowest, and r²SCAN chose among eight for a low energy, a clean gap, a small field in the channel and a usual density. The cell was aged until 47 anneals and pushes with PET-MAD proposed nothing that r²SCAN put 0.01 eV lower. r²SCAN then relaxed its atoms and its period. A real interface has many local structures, and this is only one. The disorder of so small a cell leaves a built-in field of about 0.5 V/nm in the film, in HSE06, which shifts its levels with depth.", "method": "Plane-wave PAW DFT in our DFT code, with waves that fade out about a cutoff of 510 eV and end at 561, the one k-point (¼, ¼, ¼) and 0.01 eV of Gaussian smearing. A model of springs sketched routes for this step, with its possible partners and the sides from which they meet. PET-MAD and another learned potential followed those, and proposed 5 routes. The meta-GGA r²SCAN took a single point at each one's top, and relaxed the ends of each, with all atoms free in a fixed lattice. It ran a climbing-image nudged elastic band of five inner images on 1 of them. The screened hybrid HSE06 then relaxed that route's ends and band again. The values in the double range-separated hybrid HISS are single points on HSE06's structures. The values in r²SCAN+rVV10 and the GGA RPBE are single points on r²SCAN's structures. The periodic images of each stage's fitted dipole are removed by this study's own model of layered dielectrics. Every functional's start, top and end were solved with a search for lower electronic states. This is one step at one site of one model, and another mechanism can be lower. The energies have no vibrations, tunnelling or temperature.", "known_errors": "Against 10 measured activation energies of H₂'s reaction with dangling bonds and of the H's loss, with zero-point terms, HSE06 was 0.35 eV off on average (16% of their size). That missed our marks, but beat predicting no change between like cases. The others' mean misses were: HISS 0.36 eV (17%), r²SCAN 0.39 eV (18%). At the Si and Ge of a channel, its barriers counted from H₂ in the gas were on average 0.33 eV too low (21%), and its energies to free an H atom 0.48 eV too high (18%). Some of the measured barriers count from H₂ dissolved in the oxide, which could move that first error by 0.1 eV (6%) either way. Those are all in Si, SiGe, SiC or SiO₂, and no other material's, passivant's or step's energy was checked. In 162 cases drawn at random, a wider search from another seed found a top over 0.1 eV lower in r²SCAN for 11, by up to 1.05 eV (65% of its barrier). In 124 cases, VASP's r²SCAN barrier on the same structures differed by 0.01 eV on average (0.9%). A site alone was relaxed once from the clean stack's structure, with no search for lower forms. ", "notes": ["The path was begun for the named step, so a more direct one between these ends can be much lower.", "In HSE06 and r²SCAN the step between the relaxed ends differs from its name, as Si98–Si99 is parted at both ends and Si98–N209 is bonded at both ends."], "conventions": "The reaction energy is the end's less the start's. Each is this route's own local minimum, with the reactants or the products side by side, and their lowest form can lie well under it. Atoms keep their numbers in the clean stack, but for added ones and the site's own H, which follow those, and z runs across the layers. Each near atom is given in one periodic image, so a bond may cross the cell's edge. An IAO charge is an atom's charge in our DFT code's intrinsic atomic orbitals.", "bonds_in_HSE06": {"broken": ["N209–H212"], "formed": ["Si99–H212"]}, "barrier_eV": {"HSE06": 0.49, "HISS": 0.43, "r²SCAN": 0.45, "r²SCAN+rVV10": 0.46, "RPBE": 0.66}, "reverse_barrier_eV": {"HSE06": 0.81, "HISS": 0.97, "r²SCAN": 0.84, "r²SCAN+rVV10": 0.82, "RPBE": 0.72}, "reaction_energy_eV": {"HSE06": -0.33, "HISS": -0.53, "r²SCAN": -0.39, "r²SCAN+rVV10": -0.36, "RPBE": -0.06}, "eV over the neutral site alone and NH₃ in the gas": {"start": {"HSE06": -0.13, "HISS": -0.17, "r²SCAN": -0.32, "r²SCAN+rVV10": -0.57, "RPBE": 0.45}, "top": {"HSE06": 0.35, "HISS": 0.27, "r²SCAN": 0.13, "r²SCAN+rVV10": -0.11, "RPBE": 1.11}, "end": {"HSE06": -0.46, "HISS": -0.7, "r²SCAN": -0.7, "r²SCAN+rVV10": -0.94, "RPBE": 0.39}}, "agreement_of_the_functionals": {"spread_of_the_barrier": "0.23 eV, or 47% of HSE06's barrier", "all_give_the_reaction_energy_one_sign": true}, "paths": {"HSE06": {"distance_along_it_angstrom": [0.0, 0.75, 1.62, 2.42, 3.09, 3.49, 4.05], "uncorrected_energy_eV": [0.0, 0.08, 0.29, 0.48, -0.19, -0.31, -0.35], "lengths_angstrom": {"Si98–Si99": [2.7, 2.95, 3.39, 3.62, 3.76, 3.78, 3.73], "Si98–N209": [1.93, 1.9, 1.87, 1.79, 1.69, 1.7, 1.71], "Si99–H212": [2.61, 2.49, 2.2, 1.79, 1.47, 1.47, 1.48], "N209–H212": [1.02, 1.01, 1.03, 1.25, 2.02, 2.24, 2.32]}}, "r²SCAN": {"distance_along_it_angstrom": [0.0, 0.86, 1.55, 2.43, 3.04, 3.55, 4.19], "uncorrected_energy_eV": [0.0, 0.11, 0.29, 0.44, -0.16, -0.35, -0.41], "lengths_angstrom": {"Si98–Si99": [2.69, 3.01, 3.36, 3.62, 3.73, 3.78, 3.71], "Si98–N209": [1.94, 1.9, 1.88, 1.8, 1.7, 1.71, 1.71], "Si99–H212": [2.64, 2.49, 2.26, 1.81, 1.47, 1.47, 1.48], "N209–H212": [1.02, 1.02, 1.03, 1.23, 1.95, 2.24, 2.33]}}}, "hydrogen's_vibrations_in_r²SCAN": {"moving_atoms_with_all_others_held": ["H212"], "harmonic_modes_per_cm": {"start": [1063, 1207, 3372], "top": ["821i", 1169, 1327], "end": [602, 788, 2184]}, "zero_point_energy_to_add_eV": {"barrier": {"H": -0.195, "D": -0.138}, "reverse_barrier": {"H": -0.067, "D": -0.047}, "reaction_energy": {"H": -0.128, "D": -0.091}}}, "rates": {"about": "Estimates as (kT/h) exp(−barrier/kT), with any zero-point term above, and with no entropy or tunnelling. They are for atoms that already lie as at that end, so the supply of a reactant isn't in them. A barrier under 0.15 eV has none, nor has a path with no top between its ends, or an end that is held or that lies over a dip. The isotope ratio is from the harmonic partition functions of the modes above. An error of 0.1 eV is a factor of 18 at 125 °C, and of 6 at 400 °C.", "forward at 125 °C": {"log10_per_second": {"HSE06": 9.2, "HISS": 9.9, "r²SCAN": 9.7, "r²SCAN+rVV10": 9.6, "RPBE": 7.0}, "spread_in_decades": 2.9, "rate_over_that_with_D_for_every_moving_H": 5.4}, "forward at 400 °C": {"log10_per_second": {"HSE06": 10.9, "HISS": 11.4, "r²SCAN": 11.2, "r²SCAN+rVV10": 11.2, "RPBE": 9.7}, "spread_in_decades": 1.7, "rate_over_that_with_D_for_every_moving_H": 2.8}, "reverse at 125 °C": {"log10_per_second": {"HSE06": 3.5, "HISS": 1.5, "r²SCAN": 3.1, "r²SCAN+rVV10": 3.4, "RPBE": 4.7}, "spread_in_decades": 3.2, "rate_over_that_with_D_for_every_moving_H": 2.0}, "reverse at 400 °C": {"log10_per_second": {"HSE06": 7.6, "HISS": 6.4, "r²SCAN": 7.4, "r²SCAN+rVV10": 7.5, "RPBE": 8.3}, "spread_in_decades": 1.9, "rate_over_that_with_D_for_every_moving_H": 1.7}}, "electrons_in_HSE06": {"gap of Si, eV": 1.13, "start": {"iao_charges": {"N209": -0.7, "H210": 0.33, "H211": 0.33, "H212": 0.34, "Si99": 0.38, "Si98": 0.66}}, "top": {"iao_charges": {"N209": -0.78, "H210": 0.33, "H211": 0.32, "H212": 0.16, "Si99": 0.32, "Si98": 0.9}, "localised orbitals over the valence edge of Si": [{"eV": -0.03, "spin": "both", "filling": 1.0, "largest_shares": {"Si99": 0.21, "H212": 0.18, "N209": 0.11, "Si92": 0.06}}]}, "end": {"iao_charges": {"N209": -0.93, "H210": 0.31, "H211": 0.31, "H212": -0.14, "Si99": 0.68, "Si98": 0.93}}}, "ends_in_HSE06": {"start": [{"atom": "N209", "bonds_angstrom": {"H212": 1.016, "H210": 1.017, "H211": 1.025, "Si98": 1.933}, "bond_angles_degrees": [105.4, 106.0, 108.2, 108.7, 113.9, 114.1]}, {"atom": "H210", "bonds_angstrom": {"N209": 1.017}}, {"atom": "H211", "bonds_angstrom": {"N209": 1.025}}, {"atom": "H212", "bonds_angstrom": {"N209": 1.016}}, {"atom": "Si99", "bonds_angstrom": {"O190": 1.696, "Si92": 2.335, "Si91": 2.339}, "bond_angles_degrees": [105.7, 108.1, 111.9]}, {"atom": "Si98", "bonds_angstrom": {"O203": 1.743, "N209": 1.933, "Si95": 2.304, "Si90": 2.312}, "bond_angles_degrees": [85.7, 86.1, 98.9, 109.7, 115.4, 134.9]}], "end": [{"atom": "N209", "bonds_angstrom": {"H211": 1.004, "H210": 1.01, "Si98": 1.709}, "bond_angles_degrees": [110.4, 117.3, 123.0]}, {"atom": "H210", "bonds_angstrom": {"N209": 1.01}}, {"atom": "H211", "bonds_angstrom": {"N209": 1.004}}, {"atom": "H212", "bonds_angstrom": {"Si99": 1.479}}, {"atom": "Si99", "bonds_angstrom": {"H212": 1.479, "O190": 1.642, "Si91": 2.306, "Si92": 2.334}, "bond_angles_degrees": [98.6, 100.7, 107.2, 114.8, 116.0, 116.1]}, {"atom": "Si98", "bonds_angstrom": {"O203": 1.653, "N209": 1.709, "Si95": 2.273, "Si90": 2.332}, "bond_angles_degrees": [100.4, 102.1, 103.0, 112.1, 117.4, 118.3]}]}, "near_atoms_in_HSE06_angstrom": {"start": {"H212": [-0.44, -0.33, 1.22], "N209": [0.56, -0.5, 1.12], "Si99": [-0.95, 0.96, -0.99], "H211": [1.02, 0.34, 1.48], "H210": [0.81, -1.29, 1.72], "Si98": [1.15, -0.7, -0.71], "O190": [-1.66, 1.48, 0.45], "O108": [-0.6, -2.84, -0.44], "Si90": [0.11, -2.37, -1.91], "O200": [1.9, 2.02, 1.81], "Si92": [-0.1, 2.74, -2.24], "Si91": [-2.68, -0.03, -2.23], "Si95": [2.75, 0.33, -2.02], "O203": [2.47, -1.62, -0.04], "Si81": [-1.34, -1.39, -3.53], "O166": [-1.25, -0.56, 3.75], "Si131": [-3.0, 2.11, 1.11], "Si105": [2.54, 3.04, 0.64], "Si84": [1.39, 1.48, -3.54], "O157": [0.35, -2.59, 3.32], "O183": [0.21, 1.72, 3.76], "O188": [2.78, -2.23, 2.47], "Si103": [4.05, 1.62, -0.48], "Si117": [1.72, 2.2, 3.43], "Si124": [-1.1, -2.19, 3.94], "Si123": [3.54, -2.11, 1.04], "Si126": [-0.5, 0.57, 4.65], "O177": [-2.24, -2.9, 3.07], "Si127": [1.86, -3.14, 3.43], "O196": [-3.57, 3.41, 0.31], "O198": [2.71, 1.26, 4.26], "Si85": [4.02, -1.27, -3.32]}, "top, those over 0.1 Å from the start": {"H212": [0.0, 0.0, 0.0], "N209": [0.92, -0.56, 0.64], "Si99": [-1.14, 1.06, -0.88], "H211": [1.37, 0.19, 1.15], "H210": [0.58, -1.28, 1.28], "Si98": [1.72, -1.16, -0.85], "O190": [-1.79, 1.76, 0.48], "Si95": [2.88, 0.32, -2.07], "O203": [2.9, -2.12, -0.24], "Si131": [-3.11, 2.21, 1.23], "O157": [0.36, -2.48, 3.19], "Si124": [-1.07, -2.12, 3.87], "Si123": [3.78, -2.28, 1.1], "O196": [-3.76, 3.49, 0.49], "Si85": [4.1, -1.3, -3.38]}, "end, those over 0.1 Å from the start": {"H212": [-0.22, 0.12, -0.88], "N209": [1.19, -0.52, 0.85], "Si99": [-1.26, 1.17, -1.03], "H211": [0.82, 0.4, 0.99], "H210": [0.75, -1.18, 1.47], "Si98": [1.67, -1.11, -0.69], "O190": [-1.74, 1.59, 0.48], "O200": [1.86, 2.13, 1.82], "Si91": [-2.79, -0.04, -2.27], "Si95": [2.85, 0.31, -2.02], "O203": [2.83, -2.2, -0.24], "Si131": [-3.08, 2.15, 1.19], "O157": [0.4, -2.49, 3.22], "O188": [2.91, -2.35, 2.45], "Si124": [-1.05, -2.13, 3.87], "Si123": [3.75, -2.29, 1.09]}}, "run_times": ["r²SCAN relaxation in our DFT code (208 atoms): 37 s on 16 vCPUs (AMD EPYC).", "r²SCAN single point with a search for lower states in our DFT code, 5 runs (207 to 211 atoms): 67 to 137 s each on 16 vCPUs (AMD EPYC, Intel Xeon, Intel Xeon 6975P-C).", "sketches of the reaction's routes from a model of springs: 3 s on 2 vCPUs (AMD EPYC).", "searches for saddles and their ends with a learned potential, and not DFT (211 atoms): 61 s on one shared H100.", "r²SCAN single point in our DFT code, 5 runs (211 atoms): 21 to 53 s each on 16 vCPUs (AMD EPYC, Intel Xeon, Intel Xeon 6975P-C).", "r²SCAN relaxation of a reaction's end in our DFT code, 11 runs (207 to 211 atoms): 52 to 240 s each on 16 vCPUs (AMD EPYC, Intel Xeon, Intel Xeon 6975P-C, Intel Xeon Platinum 8488C).", "search of the reaction's routes with the learned potential PET-MAD (211 atoms): 779 s on 16 vCPUs (AMD EPYC).", "r²SCAN elastic band in our DFT code (211 atoms): 609 s on 16 vCPUs (AMD EPYC).", "HSE06 relaxation in our DFT code (208 atoms): 17 s on one H200.", "HSE06 single point with a search for lower states in our DFT code (208 atoms): 27 s on one H200.", "HSE06 relaxation of a reaction's end in our DFT code, 3 runs (207 to 211 atoms): 279 to 370 s each on 16 vCPUs (Intel Xeon, Intel Xeon 6975P-C).", "HSE06 elastic band in our DFT code (211 atoms): 2,506 s on 16 vCPUs (AMD EPYC).", "HSE06 single point with a search for lower states in our DFT code, 4 runs (207 to 211 atoms): 901 to 1,975 s each on 16 vCPUs (AMD EPYC, Intel Xeon).", "HISS single point with a search for lower states in our DFT code, 4 runs (207 to 211 atoms): 962 to 2,104 s each on 16 vCPUs (AMD EPYC, Intel Xeon, Intel Xeon 6975P-C).", "HISS single point with a search for lower states in our DFT code (208 atoms): 50 s on one H200.", "RPBE single point with a search for lower states in our DFT code, 5 runs (207 to 211 atoms): 47 to 153 s each on 16 vCPUs (AMD EPYC, AMD EPYC 9755, Intel Xeon).", "r²SCAN+rVV10 single point with a search for lower states in our DFT code, 5 runs (207 to 211 atoms): 78 to 173 s each on 16 vCPUs (AMD EPYC, Intel Xeon, Intel Xeon 6975P-C).", "r²SCAN displacements of hydrogen in our DFT code, 3 runs (211 atoms): 146 to 200 s each on 16 vCPUs (Intel Xeon, Intel Xeon 6975P-C)."]}